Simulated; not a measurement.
{"formula": "Ag3F4", "space_group": "P6_3/m", "property": "plasma frequency and Fermi velocity", "method": {"name": "r²SCAN", "program": "The DFT code and BoltzTraP2 26.3.1", "known_error": "In our tests on 28 metals, its plasma frequencies missed the measured ones by 13% in the median and were mostly too high, most of all in the magnets Fe and FeSn, at 1.7 and 2.6 times the measured."}, "notes": ["BoltzTraP2 interpolated the bands from 319 irreducible k-points. The sums over the Fermi surface are at 300 K, without spin–orbit coupling. The plasma frequency is Drude's, unscreened. All electrons are taken to have one mean free path λ, which isn't calculated. Correlations that make electrons heavier are left out.", "These are the figures of the magnetic order that is given, and can change much with that order.", "The remaining notes are on the crystal's structure and ground state.", "Without a U, r²SCAN can turn an insulating oxide or halide with moments into a metal.", "r²SCAN can give a metal moments that are too large, or that the real one lacks, and can choose the wrong order."], "caution": "Some of these results are doubtful; see the notes after them.", "structure": {"cell": {"a": 7.331, "c": 4.608}, "sites": [["Ag", "6h", 0.0334, 0.3642, 0.25], ["F", "2c", "1/3", "2/3", 0.25], ["F", "6h", 0.3361, 0.2719, 0.25]], "relaxed_in": "r²SCAN", "starting_structure": "a calculated one from the Open Quantum Materials Database"}, "values": {"plasma_frequency_eV": 1.68, "rms_fermi_velocity_1e5_m_per_s": 2.41, "resistivity_times_mean_free_path_1e-16_ohm_m2": 43.1, "lowest_plasma_frequency_eV": 0.4, "highest_plasma_frequency_eV": 2.85, "resistivity_times_mean_free_path_along_best_axis_1e-16_ohm_m2": 15.0, "resistivity_times_mean_free_path_along_worst_axis_1e-16_ohm_m2": 646, "spin_polarisation_of_current_percent": -100}, "ground_state": {"method": "r²SCAN", "program": "dft", "energy_above_hull_meV_per_atom": 27, "magnetic_order": "ferromagnetic", "kind_of_order_is_decided_in_this_method": false}, "notes_on_the_results": {"notes": ["The plasma frequency is 0.40 eV in the ab plane and 2.85 along c, with a root mean square of 1.68.", "The resistivity times λ is 646 × 10⁻¹⁶ Ω m² in the ab plane and 15.0 along c, with a harmonic mean of 43.1.", "The mean plasma frequency is 0.02 eV for the majority spin and 1.68 eV for the minority spin, which add in squares. In these sums the two spins have 0.00 and 0.28 states per eV and atom. With one relaxation time, the current's spin polarisation is 100%, in favour of the minority spin.", "Its free electrons move almost only along one direction. Such a metal often opens a gap by a Peierls distortion, which needs a larger cell or less symmetry than the relaxation allows.", "The remaining notes are on the crystal's structure and ground state.", "The crystal lies 27 meV per atom above another structure of this formula, one built by analogy with a form of ErAg₅F₈, in space group I-42d.", "The magnetic order is undecided, since the lowest states are too close to rank with confidence."]}, "run_times": {"this_property": ["r²SCAN single point with band energies, 5 runs (14 atoms, 539 k-points, spin-polarised): from 17 s (bands at 120 k-points) to 32 s (bands at 319 k-points) on 16 vCPUs (AMD EPYC), summing to 2.1 min.", "BoltzTraP2, band interpolation and Boltzmann transport, 3 runs (14 atoms, 10 bands): from 4 s (54 irreducible k-points) to 4 s (319 irreducible k-points) on 4 vCPUs (Intel Xeon), summing to 12 s.", "Together these used 35 vCPU-minutes."]}}